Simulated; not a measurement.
{"formula": "GeTe", "space_group": "Fm-3m", "property": "effective masses", "method": {"name": "r²SCAN+rVV10 without spin–orbit coupling or phonons, as the bare bands' conductivity masses, averaged over each edge's carriers at 300 K", "program": "The DFT code and BoltzTraP2 26.3.1", "known_error": "Our tests don't cover masses that fail their checks, or that are from a gap under 0.1 eV."}, "notes": ["Carrier masses, by BoltzTraP2 on the DFT code's bands in r²SCAN+rVV10 without spin–orbit coupling, whose gap is 0.12 eV. They are averaged over the carriers in all of a band edge's valleys at 300 K, with one relaxation time. The figures in these notes are only a guide, and aren't given as values.", "The remaining notes are on the crystal's structure and ground state.", "A real form can lie above another if it is made at high pressure or temperature. DFT can also misrank two forms, as r²SCAN puts rutile above anatase, and hcp Co above bcc.", "With spin–orbit coupling a gap in r²SCAN+rVV10 is usually too narrow, so it needn't be nearer the real one than the gap without."], "caution": "Some of these results are doubtful; see the notes after them.", "values": {"electron_mass_mₑ": null, "hole_mass_mₑ": null}, "structure": {"cell": {"a": 5.945}, "sites": [["Ge", "4a", 0, 0, 0], ["Te", "4b", 0.5, 0.5, 0.5]], "relaxed_in": "r²SCAN+rVV10", "starting_structure": "a calculated one from the Materials Project"}, "ground_state": {"method": "r²SCAN+rVV10", "program": "dft", "energy_above_hull_meV_per_atom": 49, "magnetic_order": "none"}, "notes_on_the_results": {"notes": ["Electrons, whose edge lies at L: 0.097 mₑ in all directions. Their density-of-states mass, with all bands and valleys, is 0.98 mₑ. Two bands meet at the edge.", "Holes, whose edge lies at L: 0.027 mₑ in all directions. Their density-of-states mass, with all bands and valleys, is 0.097 mₑ. At the edge's own wavevector, the next band lies 1.61 eV lower. Among the states within 0.1 eV of the edge, that vertical distance falls to about 1.50 eV.", "These masses aren't settled, since they fail our usual checks: the holes' interpolated slopes are too far from the calculated ones.", "The remaining notes are on the crystal's structure and ground state.", "The crystal lies 49 meV per atom above another structure of this formula, one from Alexandria in space group R-3m, whose strongest bonds, judged by their lengths, form layers.", "In r²SCAN+rVV10, a gap as narrow as this crystal's is often half the real one, or less."]}, "run_times": {"this_property": ["r²SCAN+rVV10 single point with band energies, 6 runs (2 atoms, 432 k-points): from 3 s (bands at 45 k-points) to 9 s (bands at 320 k-points) on 4 vCPUs, summing to 36 s.", "BoltzTraP2, band interpolation and Boltzmann transport (2 atoms, 3 bands, 693 irreducible k-points): 41 s on 4 vCPUs (Intel Xeon).", "Together these used 5.1 vCPU-minutes."]}}